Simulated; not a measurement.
{"title": "GeCl₂ leaving (*Si)₂GeCl₂, on Si₀.₅Ge₀.₅(100)-(2×1), with one Cl on each dimer atom (after 1 Cl₂), at site 2", "sort": "desorption of a product", "process": "chemical etching, by neutral molecules or atoms in a vacuum, with no ions, light or solvent", "equation": "(*Si)₂GeCl₂ → the surface without it + GeCl₂(g)", "notation": "A star marks an atom that is bound to the rest of the solid, a dot a dangling bond, and (g) one molecule or atom in the gas.", "surface": "Si₀.₅Ge₀.₅(100)-(2×1), with one Cl on each dimer atom. The surface had already been through (*Si)₂(*SiCl)GeCl + Cl₂(g) → (*Si)₂GeCl₂ + *SiCl₂. Each earlier step gave the lowest such product that a search found, whatever its barrier.", "series": [{"series": "A surface atom desorbs with its end groups (the atom's end groups: Cl₂; the atom's bonds to the solid: 2; the earlier steps: 1 × Cl₂; what leaves with it: Cl₂)", "what_changes": "the surface and its site", "here": "Si₀.₅Ge₀.₅(100)-(2×1), with one Cl on each dimer atom; site 2; (*Si)₂GeCl₂"}, {"series": "A surface atom desorbs with its end groups (the surface: Si₀.₅Ge₀.₅(100)-(2×1), with one X on each dimer atom; the site: atom 50, (*Si)₂GeX₂; the atom's end groups: X₂; the atom's bonds to the solid: 2; the earlier steps: 1 × X₂; what leaves with it: X₂)", "what_changes": "the halogen X", "here": "Cl"}], "method": {"slab": "The slab was cut from the bulk crystal, with 7 atomic layers and an H-capped back. The lowest 2 layers and their H are held. For this record DFT relaxed all but the 32 held atoms of the slab's 82 (Ge₂₈Si₂₈H₁₆Cl₁₀), in a periodic cell of 11.07 by 11.07 Å at 90° (1.22 nm²) that is 27.5 Å high.", "dft": "Plane-wave PAW DFT, with a cutoff of 510 eV (around which the plane waves fade out), a 2×2 mesh of k-points shifted from Γ by 0.5 and 0.5 of a step, Gaussian smearing of 0.01 eV and a dipole correction. Each gas is one molecule in a box, at the same cutoff. Structures were converged on r²SCAN+rVV10's own forces, to 0.03 eV/Å unless a doubt says otherwise, by our optimiser, in which a learned potential only chooses the next point. Each energy is then a single point with a search for lower electronic states, magnetic ones included. The values in HSE06-D3(BJ), rev-vdW-DF2 and RPBE are such single points on r²SCAN+rVV10's structures, and not those methods' own minima or saddles. RPBE has no dispersion term, so can put a state that dispersion binds, as it does a large adsorbed molecule, far too high.", "search": "Paths were searched with the potential PET-MAD (PET-MAD-S 1.6, learned from r²SCAN without spin), with D3(BJ) added. From 2 choices of reacting atoms it relaxed 112 poses with the bonds half made, tried to climb from 16 of them to saddles, and drove the bonds from 10 other starts, and found 24 paths, repeats included. The choices were of these sorts: directly; with its two neighbours drawn together. 5 of the lowest paths were then tried in DFT. Each saddle has a negative curvature in DFT, and was followed down on both sides. A lower path, or another reaction altogether, may exist. Beside those counts, a second search from 40 new starts, with another learned potential, offered DFT one further path. The lowest product was also sought by a second search, from new starts. ", "zero_point_terms": "They are harmonic, from the vibrations of 11 atoms at and around the reacting bonds, with all the others held. "}, "known_errors": ["Against seven measured activation energies of eliminations from silanes, halodisilanes and germanes in the gas, r²SCAN+rVV10 with zero-point terms was off by 0.18 eV on average (8%), and missed our mark on the changes between like reactions (0.28 eV off, or about 100% of their mean size). On those molecules ωB97M-V (7%) and CCSD(T) (5%) met our marks. Taking SiF₂, SiCl₂, GeCl₂ or GeBr₂ out of a whole dimer on a perfect (100) terrace needed about twice the energy that their measured desorption temperatures imply (2.1 eV or 93% more, for an assumed prefactor of 10¹⁴ per second), which missed our mark, so a real face probably loses them by another route.", "In a random 44 steps with a whole barrier, a harder search from another seed moved that by a mean 0.04 eV (3%), and lowered no highest saddle by over 0.05 eV, but in two it found only a barrier 0.3 or 0.5 eV (5 or 48%) higher. Of eight with a partial or stray path, it lowered one by 1.05 eV (75% of those barriers' mean). Of 11 with no barrier, it gave a saddle in one. ", "Energies are electronic ones, extrapolated to no smearing, with no zero-point, thermal or entropy terms and no spin–orbit coupling. They hold for this slab and coverage, and the slab's size wasn't varied for this case.", "A surface that earlier steps prepared may not be in its lowest form. "], "doubts": ["The alloy is one random arrangement, with each layer half Ge and every dimer Si–Ge, whereas Ge gathers at a real face.", "Some of these results are doubtful; see the notes after them."], "reacting_bonds": {"mechanism_searched": "The reacting Ge atom and its Cl₂ are drawn away from every atom that holds them.", "site_and_mechanism": "directly", "bonds_to_break": ["Ge50–Si42", "Ge50–Si47"]}, "outcome": "One saddle was found on the path. The step's largest rise is from intermediate 1 to the products apart. On the way other bonds change, and later change back (in intermediate 1, Si47–Cl81 and Ge50–Cl73 formed, and Ge50–Cl81 parted). Its one saddle only leads to an isomer that is still bound, from which the molecule leaves with no located saddle, so the reverse barrier and the rates are that isomerisation's. ", "values": [{"quantity": "barrier", "definition": "The energy of the saddle less that of the surface before the step.", "eV": {"r²SCAN+rVV10": 1.12, "HSE06-D3(BJ)": 1.17, "rev-vdW-DF2": 0.83, "RPBE": 0.52}}, {"quantity": "reverse barrier", "definition": "The energy of the saddle less that of intermediate 1. Each method takes its own largest such value, among the sound states that it calculated, so in RPBE it's from intermediate 2 to the saddle.", "eV": {"r²SCAN+rVV10": 1.21, "HSE06-D3(BJ)": 1.27, "rev-vdW-DF2": 1.11, "RPBE": 1.16}}, {"quantity": "largest rise", "definition": "Each method's own largest rise from one state to a later one, between the reactants and the products, among the states that it calculated. In r²SCAN+rVV10 it's from intermediate 1 to the products apart.", "eV": {"r²SCAN+rVV10": 1.22, "HSE06-D3(BJ)": 1.4, "rev-vdW-DF2": 0.88, "RPBE": 0.52}}, {"quantity": "reaction energy", "definition": "The energy of the products apart less that of the surface before the step. It's negative where the step releases energy. The surface after is the lowest of 2 relaxed forms.", "eV": {"r²SCAN+rVV10": 1.12, "HSE06-D3(BJ)": 1.31, "rev-vdW-DF2": 0.6, "RPBE": -0.92}}, {"quantity": "reaction energy before anything leaves", "definition": "The energy of the path's end less that of the surface before the step.", "eV": {"r²SCAN+rVV10": 0.81, "HSE06-D3(BJ)": 0.86, "rev-vdW-DF2": 0.34, "RPBE": -0.62}}, {"quantity": "desorption energy of what leaves", "definition": "The energy of the products apart less that of the path's end. It includes the surface's relaxation afterwards, and no barrier to it was searched for.", "eV": {"r²SCAN+rVV10": 0.32, "HSE06-D3(BJ)": 0.45, "rev-vdW-DF2": 0.26, "RPBE": -0.3}}], "notes": ["Where two minima follow each other on the path, the saddle between them wasn't located. They can differ in conformation or in bonding.", "No saddle was located between intermediate 1 and intermediate 2. But a chain of 27 DFT points joins them, in steps of at most 0.45 Å for an atom and 0.15 Å for a bond, and in r²SCAN+rVV10 its top lies at +0.92 eV, against +1.12 eV for the saddle.", "A separate search over sites and conformers found no product of this equation alone that lies more than 0.05 eV below this path's."], "states": {"about": "All of these are r²SCAN+rVV10's, unless a key names another method. An atom's number is its place in the cell, and a bonded neighbour is any atom within about 1.3 times the sum of the covalent radii, which at a saddle can be a mere contact. Energies count from the surface before the step, with any arriving gas far away. An imaginary wavenumber is from DFT's curvature along a direction that the optimiser's model gave, so its size is a lower limit. Bader's charges are left out where their basins were doubtful, and on a slab with covalent bonds between like atoms, where their signs can mislead. Löwdin's are on another scale, and are too positive by the electrons that their orbitals miss, as their mean shows. A slab's gap and edges are those of the whole thin slab at its k-points, surface states and underside included, so they aren't the material's own. Those points omit Γ, so they can overstate even the slab's gap, and serve only to compare states. Where a molecule has no bound empty level, its LUMO is a state of its box. The dipole is the whole cell's, and is positive where its positive end is on top.", "in_order": [{"state": "the surface before the step", "is": "a minimum", "energy_eV": 0.0, "lengths_Å": {"Ge50–Si42": 2.46, "Ge50–Si47": 2.37}, "bonded_neighbours_Å": {"Si42": "Si37 2.35, Si49 2.37, Si34 2.43, Ge50 2.46", "Si47": "Ge39 2.35, Ge50 2.37, Ge38 2.39, Si55 2.36", "Ge50": "Cl74 2.14, Cl81 2.24, Si47 2.37, Si42 2.46"}, "loewdin_charges_e": {"Si42": 0.03, "Si47": 0.07, "Ge50": 0.49, "mean of all atoms": 0.04}, "gap_eV": {"r²SCAN+rVV10": 1.48, "HSE06-D3(BJ)": 1.9}, "band_edges_from_the_vacuum_eV": {"r²SCAN+rVV10": {"highest_filled": -6.29, "lowest_empty": -4.82}, "HSE06-D3(BJ)": {"highest_filled": -6.58, "lowest_empty": -4.69}}, "dipole_e_Å": -0.89}, {"state": "the path's start", "is": "a minimum", "energy_eV": 0.0, "lengths_Å": {"Ge50–Si42": 2.46, "Ge50–Si47": 2.37}}, {"state": "the saddle", "is": "a saddle", "energy_eV": 1.12, "lengths_Å": {"Ge50–Si42": 3.85, "Ge50–Si47": 2.7}, "imaginary_wavenumber_per_cm": 22, "bonded_neighbours_Å": {"Si42": "Si34 2.37, Si37 2.37, Si49 2.39", "Si47": "Si55 2.38, Ge38 2.39, Ge39 2.43, Ge50 2.70", "Ge50": "Cl74 2.14, Cl81 2.17, Cl82 2.49, Si47 2.70"}, "loewdin_charges_e": {"Si42": -0.16, "Si47": 0.12, "Ge50": 0.61, "mean of all atoms": 0.04}, "gap_eV": {"r²SCAN+rVV10": 0.87, "HSE06-D3(BJ)": 1.16}, "dipole_e_Å": -0.81, "other_bonds_since_the_reactants": "Ge50–Cl82 formed"}, {"state": "intermediate 1", "is": "a minimum", "energy_eV": -0.09, "lengths_Å": {"Ge50–Si42": 2.66, "Ge50–Si47": 4.75}, "bonded_neighbours_Å": {"Si42": "Si49 2.33, Si34 2.38, Si37 2.38, Ge50 2.66", "Si47": "Cl81 2.09, Si55 2.34, Ge39 2.37, Ge38 2.42", "Ge50": "Cl74 2.18, Cl73 2.68, Si42 2.66"}, "loewdin_charges_e": {"Si42": -0.15, "Si47": 0.36, "Ge50": 0.42, "mean of all atoms": 0.04}, "gap_eV": {"r²SCAN+rVV10": 1.42, "HSE06-D3(BJ)": 1.8}, "dipole_e_Å": -0.82, "other_bonds_since_the_reactants": "Si47–Cl81 and Ge50–Cl73 formed, and Ge50–Cl81 parted"}, {"state": "intermediate 2", "is": "a point with small forces, and perhaps no true minimum", "energy_eV": 0.88, "lengths_Å": {"Ge50–Si42": 5.03, "Ge50–Si47": 4.62}, "bonded_neighbours_Å": {"Si42": "Si37 2.37, Si34 2.38, Si49 2.46", "Si47": "Ge38 2.39, Ge39 2.40, Si55 2.47", "Ge50": "Cl81 2.18, Cl74 2.19"}, "loewdin_charges_e": {"Si42": 0.02, "Si47": 0.07, "Ge50": 0.54, "mean of all atoms": 0.04}, "gap_eV": {"r²SCAN+rVV10": 0.68, "HSE06-D3(BJ)": 1.03}, "dipole_e_Å": -1.16}, {"state": "the path's end", "is": "a minimum", "energy_eV": 0.81, "lengths_Å": {"Ge50–Si42": 5.28, "Ge50–Si47": 4.44}, "bonded_neighbours_Å": {"Si42": "Si37 2.37, Si34 2.38, Si49 2.46", "Si47": "Ge38 2.39, Ge39 2.40, Si55 2.47", "Ge50": "Cl74 2.19, Cl81 2.19"}, "loewdin_charges_e": {"Si42": 0.03, "Si47": 0.07, "Ge50": 0.51, "mean of all atoms": 0.04}, "gap_eV": {"r²SCAN+rVV10": 0.67, "HSE06-D3(BJ)": 1.01}, "dipole_e_Å": -1.21}, {"state": "the surface after the step", "is": "a minimum", "bonded_neighbours_Å": {"Si42": "Si37 2.37, Si34 2.38, Si49 2.47", "Si47": "Ge38 2.38, Ge39 2.40, Si55 2.47"}, "loewdin_charges_e": {"Si42": 0.02, "Si47": 0.07, "mean of all atoms": 0.04}, "gap_eV": {"r²SCAN+rVV10": 0.7, "HSE06-D3(BJ)": 1.04}, "band_edges_from_the_vacuum_eV": {"r²SCAN+rVV10": {"highest_filled": -6.28, "lowest_empty": -5.58}, "HSE06-D3(BJ)": {"highest_filled": -6.56, "lowest_empty": -5.51}}, "dipole_e_Å": -0.85}, {"state": "the leaving gas", "is": "a molecule of GeCl₂", "bonded_neighbours_Å": {"Ge50": "Cl74 2.18, Cl81 2.18"}, "loewdin_charges_e": {"Ge50": 0.61, "mean of all atoms": 0.05}, "homo_lumo_gap_eV": {"r²SCAN+rVV10": 3.62, "HSE06-D3(BJ)": 4.37}}]}, "structures": {"about": "Positions in Å of the reacting groups and the atoms that hold them, with the vacuum along +z. The minima and saddles are r²SCAN+rVV10's. The slab is periodic in its plane, so two bonded atoms may be printed a cell apart.", "the path's start": "Si34 5.59 8.27 12.70; Si37 8.36 5.50 12.41; Ge38 10.97 8.35 12.41; Ge39 8.29 11.15 12.48; Si42 7.10 6.79 13.91; Si47 9.75 9.87 13.80; Si49 6.12 5.04 15.17; Ge50 8.53 8.37 15.16; Si55 11.54 10.74 15.05; Cl74 6.95 8.98 16.47; Cl81 10.19 8.35 16.65; Cl82 9.29 5.51 16.71", "the saddle": "Si34 5.57 8.25 12.62; Si37 8.27 5.62 12.42; Ge38 10.98 8.28 12.43; Ge39 8.33 11.03 12.64; Si42 7.20 7.13 13.91; Si47 9.71 9.56 13.99; Si49 6.18 5.29 15.05; Ge50 9.48 8.75 16.55; Si55 11.56 10.71 14.97; Cl74 7.60 8.76 17.59; Cl81 10.96 8.50 18.12; Cl82 9.36 6.26 16.37", "the path's end": "Si34 5.56 8.32 12.61; Si37 8.34 5.62 12.39; Ge38 10.97 8.28 12.39; Ge39 8.33 11.04 12.59; Si42 7.24 7.15 13.83; Si47 9.44 9.35 13.89; Si49 6.23 5.30 15.11; Ge50 8.79 9.54 18.28; Si55 11.34 10.44 15.03; Cl74 8.35 11.24 19.58; Cl81 10.23 8.46 19.53; Cl82 9.69 6.70 16.39"}, "notes_on_the_results": {"doubts": ["The layer is crowded, with a Cl of the reacting atom 2.98 Å from another atom's, and the energies include that strain or its relief."]}, "run_times": ["search for the lowest product with the learned potential PET-MAD and D3(BJ), 2 runs (82 atoms): 128 to 290 s each on 16 vCPUs (AMD EPYC).", "r²SCAN+rVV10 relaxation, with the learned potential PET-MAD choosing the steps, 10 runs (79 to 82 atoms): 36 to 367 s each on 16 vCPUs (AMD EPYC, Intel Xeon).", "r²SCAN+rVV10 single point, with a search for lower electronic states, 17 runs (79 to 82 atoms): 76 to 764 s each on 16 vCPUs (AMD EPYC, AMD EPYC 9755, Intel Xeon, Intel Xeon 6975P-C).", "r²SCAN+rVV10 relaxation of a molecule in the DFT code, with the learned potential PET-MAD choosing the steps, 3 runs (2 to 3 atoms): 10 to 30 s each on 8 vCPUs (AMD EPYC).", "r²SCAN+rVV10 single point of a molecule in the DFT code, with a search for lower electronic states, 3 runs (2 to 3 atoms): 13 to 30 s each on 8 vCPUs (AMD EPYC).", "relaxations with the learned potential PET-MAD and D3(BJ) (82 atoms): 126 s on 8 vCPUs (AMD EPYC).", "search for the step's paths with the learned potential PET-MAD and D3(BJ) (82 atoms): 1,033 s on 16 vCPUs (AMD EPYC).", "starts for a second search with the learned potential PET-MAD and D3(BJ) (82 atoms): 232 s on 8 vCPUs (AMD EPYC).", "searches for saddles and their ends with a learned potential, and not DFT (82 atoms): 55 s on one shared H100.", "single points on a second search's paths with the learned potential PET-MAD and D3(BJ) (82 atoms): 30 s on 4 vCPUs (Intel Xeon).", "r²SCAN+rVV10 search for saddles and their ends in the DFT code, with the learned potential PET-MAD choosing the steps (82 atoms): 10,989 s on 16 vCPUs (AMD EPYC).", "first guesses at the step's saddles with the learned potential PET-MAD and D3(BJ) (82 atoms): 294 s on 16 vCPUs (AMD EPYC).", "relaxations with a learned potential, and not DFT (79 atoms): 7 s on one shared H100.", "checks of the proposed structures with the learned potential PET-MAD and D3(BJ) (82 atoms): 28 s on 8 vCPUs (Intel Xeon).", "rev-vdW-DF2 single point of a molecule in the DFT code, with a search for lower electronic states, 2 runs (3 atoms): 18 to 22 s each on 8 vCPUs (AMD EPYC, Intel Xeon).", "RPBE single point of a molecule in the DFT code, with a search for lower electronic states, 2 runs (3 atoms): 7 to 15 s each on 8 vCPUs (AMD EPYC).", "HSE06-D3(BJ) single point of a molecule in the DFT code, with a search for lower electronic states, 2 runs (3 atoms): 14 to 24 s each on 8 vCPUs (AMD EPYC).", "rev-vdW-DF2 single point, with a search for lower electronic states, 2 runs (82 atoms): 57 to 200 s each on 16 vCPUs (AMD EPYC, Intel Xeon 6975P-C).", "RPBE single point, with a search for lower electronic states, 2 runs (82 atoms): 59 to 110 s each on 16 vCPUs (AMD EPYC, Intel Xeon 6975P-C).", "HSE06-D3(BJ) single point, with a search for lower electronic states (82 atoms): 734 s on 16 vCPUs (Intel Xeon).", "rev-vdW-DF2 single points on 3 structures in the DFT code, with a search for lower electronic states (82 atoms): 654 s on 16 vCPUs (Intel Xeon).", "RPBE single points on 3 structures in the DFT code, with a search for lower electronic states (82 atoms): 428 s on 16 vCPUs (Intel Xeon).", "HSE06-D3(BJ) single points on 3 structures in the DFT code, with a search for lower electronic states (82 atoms): 65 s on one H100.", "r²SCAN+rVV10 force constants by finite differences in the DFT code, 8 runs (79 to 82 atoms): 763 to 3,046 s each on 16 vCPUs (AMD EPYC, Intel Xeon, Intel Xeon 6975P-C, Intel Xeon Platinum 8259CL).", "r²SCAN+rVV10 force constants by finite differences in the DFT code, 2 runs (3 atoms): 51 to 63 s each on 8 vCPUs (AMD EPYC, Intel Xeon).", "r²SCAN+rVV10 search for a saddle and its ends in the DFT code, with the learned potential PET-MAD choosing the steps (82 atoms): 2,780 s on 16 vCPUs (Intel Xeon).", "r²SCAN+rVV10 chain of points between two minima in the DFT code, with the learned potential PET-MAD choosing the steps (82 atoms): 4,060 s on 16 vCPUs (AMD EPYC 9755).", "rev-vdW-DF2 single points on 4 structures in the DFT code, with a search for lower electronic states (82 atoms): 678 s on 16 vCPUs (AMD EPYC 9755).", "RPBE single points on 4 structures in the DFT code, with a search for lower electronic states (82 atoms): 432 s on 16 vCPUs (Intel Xeon).", "HSE06-D3(BJ) single points on 4 structures in the DFT code, with a search for lower electronic states (82 atoms): 72 s on one H100.", "HSE06-D3(BJ) single point, with a search for lower electronic states (82 atoms): 21 s on one H100."]}